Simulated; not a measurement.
{"material": "amorphous Zr₉₂La₈ oxide", "nominal_atomic_percent": {"La": 2.7, "O": 66.22, "Zr": 31.08}, "how_its_cells_were_made": "The learned potential PET-MAD-S 1.6 cooled 6 melts of about 100 atoms (starting temperature 3700 to 4200 K) at 82 to 760 K/ps, with its pressure corrected to DFT's, to 45% of their starting temperature, and then to 300 K in a few ps. VASP, in r²SCAN+rVV10 without spin, then relaxed each glass's atoms and volume at 0 K. Springs kept the hot anions from pairing. So fast a quench leaves more disorder than a real glass has, and the composition may really crystallise or unmix.", "cell": "Number 3 of 6. One cell's values scatter about the glass's.", "atoms_in_the_cell": {"La": 2, "O": 67, "Zr": 32}, "structure": {"method": "A learned potential's quench, last relaxed in r²SCAN+rVV10 by our DFT code.", "cubic_cell_side_angstrom": 10.835, "positions_angstrom": {"La": [[2.52, 2.21, 1.01], [5.4, 7.78, 9.34]], "O": [[0.01, 2.21, 0.48], [8.89, 0.71, 8.77], [0.18, 8.85, 10.06], [8.2, 1.62, 6.42], [3.07, 3.16, 3.69], [1.55, 6.66, 2.36], [9.01, 0.23, 0.48], [4.78, 0.22, 4.12], [1.72, 0.12, 0.23], [2.15, 0.4, 4.86], [9.11, 8.11, 0.4], [10.44, 3.38, 6.16], [7.78, 8.79, 9.24], [0.41, 1.8, 8.52], [3.07, 10.21, 7.36], [9.26, 9.02, 7.21], [9.65, 9.31, 4.2], [7.05, 10.44, 2.41], [2.38, 5.08, 7.17], [1.31, 4.29, 1.63], [0.76, 10.21, 8.33], [3.33, 5.75, 4.56], [3.64, 8.38, 2.71], [3.63, 1.89, 9.47], [7.76, 4.04, 6.97], [7.91, 1.82, 3.61], [3.76, 8.02, 5.63], [0.45, 6.2, 10.78], [5.53, 2.7, 4.55], [9.86, 6.77, 2.39], [7.29, 2.17, 1.24], [4.94, 3.11, 1.88], [10.57, 4.4, 8.47], [4.05, 5.11, 10.07], [3.46, 7.29, 8.14], [5.78, 5.29, 5.15], [8.89, 5.92, 9.97], [8.28, 7.26, 4.92], [1.85, 4.01, 10.06], [5.33, 8.75, 0.81], [5.74, 9.61, 7.66], [2.42, 7.8, 0.05], [1.11, 8.67, 5.1], [9.97, 3.49, 3.55], [6.32, 10.79, 10.25], [7.08, 10.06, 5.58], [1.26, 9.37, 2.28], [6.51, 5.35, 2.39], [2.58, 2.32, 6.82], [0.37, 6.08, 4.9], [6.21, 3.38, 9.93], [6.41, 6.41, 0.16], [6.43, 1.42, 8.21], [7.45, 7.95, 2.12], [10.61, 0.51, 5.75], [4.15, 0.53, 1.6], [5.8, 8.28, 4.13], [0.6, 7.37, 7.74], [3.73, 9.66, 9.76], [6.03, 6.74, 7.31], [8.92, 3.05, 9.81], [10.42, 1.05, 3.09], [9.33, 6.35, 7.07], [4.81, 4.0, 7.32], [9.34, 4.4, 1.36], [4.85, 1.01, 6.51], [4.07, 5.7, 1.84]], "Zr": [[9.23, 2.26, 1.87], [4.14, 6.14, 6.49], [9.54, 7.63, 9.07], [10.79, 0.37, 10.04], [0.41, 5.25, 6.84], [0.56, 10.35, 3.92], [2.04, 8.63, 8.76], [3.33, 9.67, 1.02], [0.31, 7.93, 1.11], [7.66, 9.04, 3.9], [10.11, 7.91, 5.76], [7.54, 9.58, 0.57], [8.28, 6.23, 1.09], [5.57, 4.54, 0.48], [4.98, 9.71, 5.64], [4.7, 4.45, 3.56], [4.58, 0.31, 8.59], [5.99, 1.38, 2.78], [9.51, 1.99, 4.85], [7.42, 5.91, 6.22], [1.39, 0.66, 6.98], [9.46, 2.66, 7.88], [5.45, 7.38, 2.28], [2.44, 5.73, 0.48], [6.26, 2.69, 6.6], [7.34, 1.75, 10.08], [10.58, 4.23, 10.47], [0.08, 5.17, 2.97], [2.42, 7.51, 4.05], [3.56, 1.78, 5.02], [7.74, 10.3, 7.58], [3.17, 3.6, 8.49]]}}, "density": {"method": "The volume that VASP's r²SCAN+rVV10 gave after the learned potential's quench.", "known_error": "It was 4% from the measured density (root mean square) in 45 oxide glasses and dense films.", "g_per_cm3": 5.57}, "thermal_conductivity": {"method": "Calculated by the harmonic theory of Allen and Feldman, in r²SCAN+rVV10 without spin, by our plane-wave PAW DFT code. That relaxed the cell's atoms again at its volume, to 0.003 eV/Å, and found its force constants by perturbation theory, at 500 eV and Γ. They were interpolated to 4×4×4 wavevectors, with the long-ranged forces of the Born charges. A mode's diffusivity sums its couplings to the others by the heat flux, and we gave that sum's delta function a Gaussian's standard deviation of 1.1 meV, which is four spacings of the lower half of the modes. The modes have Bose–Einstein statistics, and the structure is frozen at every temperature. Anharmonicity, the long free paths of sound waves, any electrons' heat and a film's interfaces are left out.", "known_error": "It usually reads low, and it failed its check on films. For about 55 bulk oxide glasses at room temperature, it gave a median 0.8 of the measured value, and 0.65 to 1.1 for eight in ten. About a quarter of those were measured as diffusivities, which we multiplied by our own heat capacities. For 19 oxide and nitride films the median was 0.8 too, but that range was 0.5 to 1.6, and it predicted the changes between one laboratory's films no better than assuming none. In–Zn and In–Ga–Zn oxides read 0.45 to 0.75, and no oxide of Hf or Zr could be checked. Other temperatures are nearly unchecked, and the cold values can be much lower still, as Si₃N₄'s was at 100 K.", "at_300_k_w_per_m_k": 1.05, "along_x_y_and_z_at_300_k_w_per_m_k": [1.08, 1.0, 1.07], "by_temperature_w_per_m_k": {"100 K": 0.495, "150 K": 0.714, "200 K": 0.868, "250 K": 0.974, "300 K": 1.05, "400 K": 1.14, "500 K": 1.18, "600 K": 1.21}}, "dielectric_response": {"method": "Perturbation theory in r²SCAN+rVV10 by our DFT code, on a shifted 2×2×2 mesh, with the ions' part from the harmonic modes at Γ. One soft mode can dominate that part in a cell.", "known_error": "These weren't themselves checked against measurements. In 356 oxide cells both constants were a median 2% above those of a method in VASP, whose static constant erred by about 25% against measured oxides. That one was 1.6 to 1.8 times too high for five of nine films with much La or Zr, and only 0.4 to 0.6 of the four highest measured constants, those of Nb₂O₅, SrTa₂O₆, LaLuO₃ and a bismuth borate.", "electronic_dielectric_constant": 4.75, "static_dielectric_constant": 24.7, "mean_born_charges_e": {"La": 4.34, "O": -2.6, "Zr": 5.16}}, "notes_on_the_results": {"remarks": ["4 of the 6 melts showed Bragg peaks at first, and ended amorphous only when cooled again, faster."]}, "run_times": ["r²SCAN+rVV10 relaxation, perturbation theory with a field and Allen–Feldman sums in our DFT code (101 atoms): 492 s on 16 vCPUs (AMD EPYC)."]}